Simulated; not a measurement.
{"what": "The passage of one Ni atom through monolayer 1H-WSe₂ with two neighbouring Se vacancies in the upper face.", "series": ["Metals through monolayer 1H-WSe₂ with two neighbouring Se vacancies in the upper face (the metal changes)", "Ni through openings in monolayer 1H-WSe₂ (the opening changes)"], "method": "Plane-wave PAW DFT in our DFT code, with a smooth cutoff about 480 eV, Gaussian smearing of 0.01 eV, a dipole correction and a search for lower electronic states at each minimum and top. Structures, and every value that names no other method, are from r²SCAN+rVV10 on Γ alone, at its own lattice constant. The values of HSE06+rVV10, rev-vdW-DF2, RPBE are single points at those structures, and not their own minima or saddles. HSE06's rVV10 has our DFT code's own fitted damping. RPBE has no dispersion. Each value under energies includes the change that r²SCAN+rVV10 gave on a Γ-centred 3×3 k-mesh. The periodic cell is neutral, with one guest, and the sheet free-standing, with no substrate, metal film or field. Energies are static, with no zero-point or thermal terms, and with collinear spin and no spin–orbit coupling.", "search": "The learned potential PET-MAD-S 1.6 proposed the structures: it dropped the atom on up to ten spots of each face (or of one, where they're alike) and put it at 16 random places in the sheet, all within 2.3 Å of the defect's middle, and relaxed 14 ways through, of which 3 had their minima relaxed in DFT. The minima and tops given here were then relaxed in r²SCAN+rVV10, with every atom free and the cell fixed, the tops by a climbing elastic band. The atom was also dropped into the widest channel in r²SCAN+rVV10 itself. The path is the lowest over all those hops, which may be joined through copies by symmetry. Hops that looked far lower than the highest weren't climbed. No path was tried on which the atom stays behind in place of one of the sheet's, so a lower route may exist.", "lab_check": "The barriers are unchecked, as we found no measured one for a metal's passage through a known opening. Against related measurements, mostly on supported sheets or bulk crystals, r²SCAN+rVV10 missed two of our marks. Taking a top under the free atom's energy plus 0.3 eV as passable, it gave 4 of 5 reported outcomes (3 of them inferred with DFT's help), but not the only one that was blocked, Au at bilayer silica. For K on graphene it gave a binding 46% (0.46 eV) stronger, and a height just over 7% lower, than those on graphite, against marks of 25% and 7%. It met our marks on 6 bond lengths in graphene's holes (1.2% off on average; 4 are EXAFS fits of N-doped carbon powders) and on adatoms' sites and magnetism (5 of 6 right, but not Co's site).", "known_errors": "The search can miss a lower path or minimum. A second one, with other random starts and twice the effort, moved 5 of 58 random cases' barriers by over 0.1 eV: one down by 0.4 eV (53%), and four up by 8 to 14%. Another learned potential led DFT to a barrier over 0.1 eV lower in 2 of 27 (by 4 to 5%), and to such a deeper minimum in 1 of 28 (by 7% of its binding). Cells about twice as large moved 10 barriers by 0.05 eV on average (1.5% of their mean, but 45% of the smallest), and their binding energies by up to 7%, though the cases that depend most on the k-mesh weren't among them. In 4 cases VASP, on the same structures, differed by up to 0.02 eV in the barrier (at most 8%) and up to 0.13 eV in the binding energy (29% of that one).", "definitions": "A minimum counts if the guest has pulled none of the sheet's atoms from its place and lies within 3.1 Å of the defect's axis, or else only where no other was found. A landing is the lowest such one that an atom dropped from that side relaxed into, which can lie within the sheet, or at which the proposed paths stopped at over 2.2 Å from the middle on that side, if the way from there has the same top. A barrier is the path's top over that landing, so it leaves out the energy to get away again afterwards. The binding energy is the free atom's and the empty sheet's, less that of the deepest minimum that counts, which needn't lie on the path. A height is over the sheet's middle plane, as that lies about the atom. The solid metal is fcc Ni.", "empty_sheet": {"cell": "W27Se52", "unstrained_lattice_constant_A": 3.299, "faces_are_alike": false, "widest_straight_channel_radius_to_the_nuclei_A": 1.67, "cell_moment_muB": {"r²SCAN+rVV10": 0.0, "HSE06+rVV10": 0.0, "rev-vdW-DF2": 0.0, "RPBE": 0.0}, "highest_filled_and_lowest_empty_level_from_the_upper_vacuum_eV": {"r²SCAN+rVV10": [-5.39, -4.25], "HSE06+rVV10": [-5.62, -4.1]}, "about": "This is the lowest form that was found from starts near the plain cut. One whose atoms have hopped to other sites could be lower.", "largest_move_as_the_opening_relaxed_A": 0.35}, "free_atom_moment_muB": {"r²SCAN+rVV10": 2.0, "HSE06+rVV10": 2.0, "rev-vdW-DF2": 2.0, "RPBE": 2.0}, "energies": {"barrier_from_above_eV": {"r²SCAN+rVV10": 3.0, "HSE06+rVV10": 3.24, "rev-vdW-DF2": 3.03, "RPBE": 3.16}, "barrier_from_below_eV": {"r²SCAN+rVV10": 1.3, "HSE06+rVV10": 1.46, "rev-vdW-DF2": 1.32, "RPBE": 1.53}, "binding_energy_eV": {"r²SCAN+rVV10": 4.41, "HSE06+rVV10": 3.63, "rev-vdW-DF2": 4.6, "RPBE": 3.77}, "top_over_the_free_atom_eV": {"r²SCAN+rVV10": -1.41, "HSE06+rVV10": -0.39, "rev-vdW-DF2": -1.57, "RPBE": -0.61}, "deepest_minimum_over_the_solid_metal_eV": {"r²SCAN+rVV10": 0.43}, "top_over_the_solid_metal_eV": {"r²SCAN+rVV10": 3.44}, "deepest_minimum_over_an_adatom_on_the_perfect_sheet_eV": {"r²SCAN+rVV10": -1.82, "HSE06+rVV10": -1.84, "rev-vdW-DF2": -1.82, "RPBE": -1.76}, "top_over_an_adatom_on_the_perfect_sheet_eV": {"r²SCAN+rVV10": 1.19, "HSE06+rVV10": 1.39, "rev-vdW-DF2": 1.21, "RPBE": 1.4}}, "agreement": {"barrier_from_above": "The 4 functionals span 0.24 eV (8% of r²SCAN+rVV10's value), and agree on the sign.", "binding_energy": "The 4 functionals span 0.97 eV (22% of r²SCAN+rVV10's value), and agree on the sign.", "top_over_the_free_atom": "The 4 functionals span 1.18 eV (84% of r²SCAN+rVV10's value), and agree on the sign."}, "rates": {"about": "log₁₀ of the passages a second of an atom at the upper landing, by Arrhenius's law with an assumed, and not calculated, attempt frequency of 10¹³ per second. It leaves out getting away on the far side, and the atom's leaving by easier ways.", "at_100_C": {"r²SCAN+rVV10": -27.5, "HSE06+rVV10": -30.8, "rev-vdW-DF2": -27.9, "RPBE": -29.7, "spread_in_decades": 3.2}, "at_400_C": {"r²SCAN+rVV10": -9.5, "HSE06+rVV10": -11.3, "rev-vdW-DF2": -9.7, "RPBE": -10.7, "spread_in_decades": 1.8}}, "landing_from_above": {"height_A": 1.62, "nearest_neighbours_A": {"W": [2.43, 2.47, 2.54]}, "guest_hirshfeld_moment_muB": 0.0, "guest_bader_charge_e": -0.13, "largest_move_of_a_sheet_atom_A": 0.1, "cell_moment_muB": {"r²SCAN+rVV10": 0.0, "HSE06+rVV10": 0.0, "rev-vdW-DF2": 0.0, "RPBE": 0.0}, "highest_filled_and_lowest_empty_level_from_the_upper_vacuum_eV": {"r²SCAN+rVV10": [-5.22, -4.11], "HSE06+rVV10": [-5.52, -3.98]}}, "landing_from_below": {"height_A": -2.59, "nearest_neighbours_A": {"Se": [2.2, 2.21, 2.24], "W": [2.56]}, "guest_hirshfeld_moment_muB": 0.0, "guest_bader_charge_e": 0.24, "largest_move_of_a_sheet_atom_A": 0.16, "cell_moment_muB": {"r²SCAN+rVV10": 0.0, "HSE06+rVV10": 0.0, "rev-vdW-DF2": 0.0, "RPBE": 0.0}, "highest_filled_and_lowest_empty_level_from_the_upper_vacuum_eV": {"r²SCAN+rVV10": [-5.33, -4.24], "HSE06+rVV10": [-5.6, -4.12]}}, "top_of_the_path": {"height_A": -0.52, "nearest_neighbours_A": {"Se": [2.24, 2.29], "W": [2.31, 2.53, 2.9, 2.94]}, "guest_hirshfeld_moment_muB": 0.22, "guest_bader_charge_e": -0.03, "sheet_bonds_opened": ["Se–W from 2.49 to 4.22 Å", "Se–W from 2.51 to 3.18 Å"], "largest_move_of_a_sheet_atom_A": 1.38, "cell_moment_muB": {"r²SCAN+rVV10": 0.0, "HSE06+rVV10": 0.0, "rev-vdW-DF2": 0.0, "RPBE": 0.0}, "highest_filled_and_lowest_empty_level_from_the_upper_vacuum_eV": {"r²SCAN+rVV10": [-5.04, -4.74], "HSE06+rVV10": [-5.32, -4.65]}, "energy_of_bending_the_sheet_alone_eV": 4.06}, "path": {"about": "From above to below, in r²SCAN+rVV10, without the finer mesh. Energies count from the landing from above, and the images' include the smearing's entropy.", "steps": [{"minimum_eV": 0.0, "height_A": 1.62, "nearest_neighbours_A": {"W": [2.43, 2.47, 2.54]}}, {"hop": "climbed", "top_eV": 2.96, "images_height_A": [1.62, 1.15, 0.69, 0.44, -0.09, -0.52, -0.91], "images_eV": [0.0, 1.33, 1.85, 2.23, 2.26, 2.98, 2.33], "images_cell_moment_muB": [0, 0, 0, 0, 0, 0, 0]}, {"minimum_eV": 2.33, "height_A": -0.91, "nearest_neighbours_A": {"W": [2.21, 2.66, 2.87], "Se": [2.24, 2.37, 2.38]}}, {"hop": "climbed", "top_eV": 2.8, "images_height_A": [-0.91, -1.0, -1.01, -0.96, -1.08], "images_eV": [2.33, 2.8, 2.56, 2.27, 2.13], "images_cell_moment_muB": [0.0, 0.0, 0.0, 0.0, 0.0]}, {"minimum_eV": 2.13, "height_A": -1.08, "nearest_neighbours_A": {"Se": [2.21, 2.24, 2.34], "W": [2.23, 2.38, 2.38]}}, {"hop": "climbed", "top_eV": 2.72, "images_height_A": [-1.07, -1.62, -1.98, -2.32, -2.59], "images_eV": [2.13, 2.29, 2.72, 2.21, 1.7], "images_cell_moment_muB": [0, 0, 0, 0, 0]}, {"minimum_eV": 1.7, "height_A": -2.59, "nearest_neighbours_A": {"Se": [2.2, 2.21, 2.24], "W": [2.56]}}], "crosses_this_far_from_the_axis_A": 1.7, "higher_paths_tops_eV": [3.17, 3.87]}, "structures": {"about": "Cartesian positions in Å, from r²SCAN+rVV10, of the guest and of 24 of the sheet's atoms about its way.", "cell": [[14.846, 8.572, 0.0], [-14.846, 8.572, 0.0], [0.0, 0.0, 17.0]], "empty": ["W 4.09 -3.31 -0.03", "W 2.30 -0.55 -0.15", "Se 3.95 -1.41 1.60", "Se 4.11 -1.41 -1.70", "Se -3.97 1.44 1.63", "Se -4.11 1.45 -1.69", "W -0.72 -0.41 -0.25", "Se 0.80 -1.45 -1.93", "W -2.35 2.32 -0.11", "Se -0.86 1.42 -1.93", "W 0.68 2.27 -0.15", "Se 2.18 1.26 1.59", "Se 2.45 1.41 -1.73", "Se 0.75 4.13 1.60", "Se 0.83 4.26 -1.70", "W -2.40 -3.26 -0.02", "Se -0.74 -4.16 1.63", "Se -0.80 -4.28 -1.69", "W 0.84 -3.19 -0.11", "Se 2.41 -4.18 1.62", "Se 2.46 -4.30 -1.70", "W -4.03 -0.44 -0.02", "Se -2.20 -1.27 1.57", "Se -2.45 -1.41 -1.76"], "landing_from_above": ["Ni 0.65 -1.27 1.46", "W 4.10 -3.32 -0.02", "W 2.38 -0.51 -0.13", "Se 3.99 -1.41 1.62", "Se 4.14 -1.43 -1.71", "Se -3.97 1.44 1.61", "Se -4.12 1.45 -1.70", "W -0.79 -0.34 -0.26", "Se 0.80 -1.44 -1.85", "W -2.35 2.32 -0.14", "Se -0.85 1.46 -1.98", "W 0.66 2.28 -0.14", "Se 2.20 1.29 1.61", "Se 2.45 1.44 -1.73", "Se 0.75 4.14 1.60", "Se 0.84 4.27 -1.70", "W -2.40 -3.27 -0.02", "Se -0.77 -4.19 1.65", "Se -0.82 -4.30 -1.70", "W 0.81 -3.27 -0.09", "Se 2.43 -4.20 1.64", "Se 2.47 -4.30 -1.70", "W -4.03 -0.45 -0.03", "Se -2.22 -1.27 1.59", "Se -2.47 -1.42 -1.78"], "landing_from_below": ["Ni 2.55 -0.46 -2.76", "W 4.09 -3.34 -0.05", "W 2.28 -0.56 -0.21", "Se 3.93 -1.41 1.54", "Se 4.23 -1.48 -1.77", "Se -3.96 1.44 1.64", "Se -4.12 1.45 -1.68", "W -0.72 -0.41 -0.28", "Se 0.70 -1.49 -2.01", "W -2.35 2.32 -0.11", "Se -0.87 1.43 -1.95", "W 0.66 2.29 -0.18", "Se 2.17 1.24 1.53", "Se 2.44 1.54 -1.80", "Se 0.75 4.12 1.60", "Se 0.82 4.30 -1.71", "W -2.40 -3.27 -0.02", "Se -0.73 -4.15 1.62", "Se -0.81 -4.30 -1.68", "W 0.85 -3.19 -0.13", "Se 2.41 -4.17 1.61", "Se 2.46 -4.31 -1.71", "W -4.03 -0.44 -0.01", "Se -2.19 -1.26 1.57", "Se -2.47 -1.41 -1.76"], "top_of_the_path": ["Ni -0.42 -1.28 -0.56", "W 4.15 -3.38 -0.10", "W 2.39 -0.65 -0.23", "Se 3.98 -1.48 1.55", "Se 4.20 -1.45 -1.76", "Se -3.97 1.48 1.70", "Se -4.21 1.42 -1.73", "W -1.21 0.55 0.60", "Se 1.09 -1.67 -2.16", "W -2.56 2.52 -0.20", "Se -0.91 1.42 -1.72", "W 0.74 2.32 -0.07", "Se 2.25 1.17 1.58", "Se 2.43 1.38 -1.72", "Se 0.73 4.17 1.64", "Se 0.82 4.28 -1.69", "W -2.46 -3.33 -0.01", "Se -0.65 -4.14 1.52", "Se -0.83 -4.32 -1.74", "W 1.04 -3.33 -0.29", "Se 2.48 -4.23 1.57", "Se 2.61 -4.47 -1.82", "W -4.11 -0.44 0.06", "Se -2.38 -1.41 1.75", "Se -2.46 -1.38 -1.59"]}, "run_times": ["relaxation with r²SCAN+rVV10 in our DFT code (3 atoms): 8 s on 8 vCPUs (AMD EPYC).", "starting structures, relaxed by the learned potential PET-MAD-S 1.6 (79 atoms): 58 s on 4 vCPUs (AMD EPYC).", "r²SCAN+rVV10 relaxations in our DFT code, with searches for lower electronic states, 34 runs (79 to 80 atoms): 139 to 1,003 s each on 16 vCPUs (AMD EPYC, Intel Xeon).", "a search for resting places and paths, by the learned potential PET-MAD-S 1.6 (80 atoms): 1,558 s on 8 vCPUs (AMD EPYC).", "r²SCAN+rVV10 climbing elastic band in our DFT code, with a search for lower electronic states at its top, 10 runs (80 atoms): 213 to 3,185 s each on 16 vCPUs (AMD EPYC, Intel Xeon).", "single points in our DFT code, with searches for lower electronic states, by r²SCAN+rVV10, rev-vdW-DF2, RPBE, 5 runs (1 to 80 atoms): 107 to 1,571 s each on 16 vCPUs (AMD EPYC, Intel Xeon).", "HSE06+rVV10 single point in our DFT code, started from r²SCAN+rVV10's, with searches for lower electronic states, 5 runs (1 to 80 atoms): 30 to 85 s each on one H200.", "single points in our DFT code, with searches for lower electronic states, by r²SCAN+rVV10 (79 atoms): 859 s on 16 vCPUs (Intel Xeon).", "r²SCAN+rVV10 relaxation of the solid metal in our DFT code (1 atoms): 8 s on 8 vCPUs (AMD EPYC)."]}